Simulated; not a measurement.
{"material": "amorphous Sb₁₈Ga₁₃Te₄₅.₅Se₂₃.₅", "family": "chalcogenide glasses", "design": {"Ge": 0, "As": 0, "Sb": 18, "Si": 0, "Ga": 13, "chalcogens": {"Te": 66, "Se": 34}}, "nominal_atomic_percent": {"Sb": 18, "Ga": 13, "Te": 45.54, "Se": 23.46}, "method": "A learned potential (a NEP fitted to r²SCAN-D3) cooled 16 melts of about 400 atoms from 1400 K at 0.5 K/ps in LAMMPS. The melts were cooled under 0.1 GPa, which was then released. The densities and neighbours are the potential's, at 300 K, over the 16 that stayed amorphous. The mean coordination counts an atom's neighbours, which lie within 1.18 times the sum of the covalent radii. The neighbours are counted in the same way. The rest are means over small cells, which the potential quenched faster. r²SCAN-D3 in the DFT code relaxed the atoms without spin, in a cell whose volume the potential had set, and HSE06 was run on the result. A gap lies between a cell's highest filled and lowest empty levels at Γ. The gap without tail states leaves about four orbitals per hundred atoms out of each band. The formation energy is from the elements' crystals, with no correction. The quench is many orders of magnitude faster than any real melt's, and the glass has no hydrogen or pores, so a deposited film may be denser or lighter. This composition may crystallise or unmix when it is really melted. In tests r²SCAN-D3 lowered the potential's resting cells by 20 to 75 meV/atom, so the potential's structures are approximate. No glass with Sb and without Ge was compared with measurements. In such selenides this potential has given Sb four Se at 2.72 Å, where measured Ge–Ga–Sb–Se glasses have three at 2.58 Å, so this network may be its artefact.", "check_against_measurements": {"summary": "This method's density was compared with 44 bulk chalcogenide glasses. It was 5% low on average and 12% low at worst, and a change between any two was off by 4.4% (root mean square). Between like glasses of one series it did no better than keeping the volume of an atom constant. The error follows the composition, for a reason that is unchecked. Ge–As–Se glasses with at most 25% Ge and at least 60% Se were 6 to 10% too light and GeS₂ 12%, while selenides with 33 to 40% Ge were within 2%, glasses with Ga within about 3%, and tellurides 0 to 5% too light. The number density is the same quantity over the known mean mass, so it has the same errors. No deposited film was compared, and nor was any gap, formation energy or coordination number.", "properties": {"density": {"bar": "met", "least_change_taken_as_resolved": "13%"}, "number density": {"bar": "met", "least_change_taken_as_resolved": "13%"}}}, "density_g_per_cm3": {"mean": 5.502, "standard_error": 0.005}, "atoms_per_nm3": {"mean": 30.79, "standard_error": 0.027}, "mean_coordination": {"mean": 2.873, "standard_error": 0.013}, "formation_energy_ev_per_atom": {"mean": -0.169, "standard_error": 0.006}, "r2scan_gap_ev": {"mean": 0.597, "standard_error": 0.067}, "r2scan_gap_without_tail_states_ev": {"mean": 1.154, "standard_error": 0.037}, "hse06_gap_ev": {"mean": 0.851, "standard_error": 0.096}, "hse06_gap_without_tail_states_ev": {"mean": 1.503, "standard_error": 0.036}, "each_glass_density_g_per_cm3": [5.53, 5.503, 5.477, 5.516, 5.506, 5.504, 5.494, 5.52, 5.472, 5.524, 5.484, 5.512, 5.496, 5.499, 5.474, 5.522], "neighbours": {"Ga": {"Ga": {"number": 0.005, "distance_angstrom": 2.874}, "Se": {"number": 2.581, "distance_angstrom": 2.43}, "Te": {"number": 1.418, "distance_angstrom": 2.649}}, "Sb": {"Sb": {"number": 0.033, "distance_angstrom": 2.999}, "Se": {"number": 1.142, "distance_angstrom": 2.732}, "Te": {"number": 2.612, "distance_angstrom": 2.973}}, "Se": {"Ga": {"number": 1.429, "distance_angstrom": 2.43}, "Sb": {"number": 0.876, "distance_angstrom": 2.732}, "Te": {"number": 0.069, "distance_angstrom": 2.681}}, "Te": {"Ga": {"number": 0.405, "distance_angstrom": 2.649}, "Sb": {"number": 1.032, "distance_angstrom": 2.973}, "Se": {"number": 0.036, "distance_angstrom": 2.681}, "Te": {"number": 0.972, "distance_angstrom": 2.902}}}, "small_cells": {"asked": 6, "relaxed": 6, "with_hse06": 6, "whose_relaxation_ended_early": 0, "with_crystalline_order": 0}, "run_times": ["a learned potential's quench at 0.5 K/ps in LAMMPS, 4 melts to a run, 4 runs (400 to 401 atoms): 7,605 to 7,647 s each on 4 vCPUs (AMD EPYC).", "a learned potential's quench of 6 small cells in LAMMPS (79 atoms): 231 s on 4 vCPUs (AMD EPYC).", "r²SCAN-D3 relaxation, 6 runs (78 to 82 atoms): 176 to 790 s each on 16 vCPUs (AMD EPYC, Intel Xeon).", "r²SCAN-D3 single point, 6 runs (78 to 82 atoms): 9 to 32 s each on 16 vCPUs (AMD EPYC, Intel Xeon).", "HSE06 single point, 6 runs (78 to 82 atoms): 28 to 71 s each on 16 vCPUs (AMD EPYC, Intel Xeon)."]}